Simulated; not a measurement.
{"formula": "EuNbF6", "space_group": "R-3m", "property": "orbital make-up of the electronic states", "method": {"name": "r²SCAN, with Löwdin's projections of the states", "program": "our DFT code", "known_error": "In our tests on 61 crystals, our DFT code and VASP agreed within 0.05 eV on a centre and 1 point on a share nine times in ten, but another choice of orbitals often changes a share by 10 to 60% of itself, and typically moves a centre by 0.1 eV, or by 0.3 for an early metal's d and 0.7 for a metal's p."}, "notes": ["Our DFT code projects the states on free atoms' orbitals, made orthogonal by Löwdin's method, and our own script averages over energy, so counts and shares are approximate.", "A shell's centre is the mean energy of the middle 80% of its filled states, over all its element's atoms, and its marks are the means around their 10% and 90% points. Its count includes its share of the bonds, so a formally empty shell has one too.", "What a shell has below the lowest energy that is counted, as in the 2s bands of N, O and F, is left out, so its count can be short.", "Energies are from the valence-band top, and states are counted down to −12 eV. A shell may have gaps between its marks, so its centre is a mean and needn't be a level. Weight in a distant band can pull a mark far out, and the centre too.", "The shares of the highest filled and the lowest empty state are means over any states that are degenerate with them. Those within 0.3 eV can differ, since a flatter band nearby can outweigh that state.", "The rest of the states lies in shells that aren't named, such as most elements' outer s, or in no orbital, as between the atoms. Most metals' empty p shells aren't projected on, so their neighbours' counts and shares take in part of that weight.", "The d shell of Eu is wide enough to take in part of the neighbours' states, so its weight in the filled states can be too high.", "These states are calculated without spin–orbit coupling, which would split Eu 4f.", "The remaining notes are on the crystal's structure and ground state.", "r²SCAN can make the volume of a compound of divalent Eu 5% too small.", "r²SCAN puts europium's filled 4f states too high, so the real gap may be much wider than r²SCAN's.", "r²SCAN can choose the wrong magnetic order, or give one to a crystal that really has none."], "structure": {"cell": {"a": 6.3, "c": 14.579}, "sites": [["Eu", "3a", 0, 0, 0], ["Nb", "3b", 0, 0, 0.5], ["F", "18h", 0.1544, 0.8456, 0.5739]], "relaxed_in": "r²SCAN", "starting_structure": "a calculated one, made by putting other elements into a structure from the Materials Project or the Crystallography Open Database and relaxing it with the learned potential PET-OMat"}, "values": {"filled_shells": {"Eu 5d": {"electrons_per_atom": 0.6, "centre_eV": -7.49, "lower_mark_eV": -8.9, "upper_mark_eV": -5.7}, "Eu 4f": {"electrons_per_atom": 6.8, "centre_eV": -0.14, "lower_mark_eV": -0.2, "upper_mark_eV": -0.1}, "Nb 4d": {"electrons_per_atom": 2.6, "centre_eV": -5.62, "lower_mark_eV": -8.9, "upper_mark_eV": -0.4}, "F 2p": {"electrons_per_atom": 5.5, "centre_eV": -7.14, "lower_mark_eV": -8.5, "upper_mark_eV": -6.3}}, "shares_within_0.3_eV_of_the_valence_band_top_percent": {"Eu 4f": 95, "Nb 4d": 3, "F 2p": 1}, "shares_within_0.3_eV_of_the_conduction_band_bottom_percent": {"Nb 4d": 69, "F 2p": 15, "Eu 4f": 9, "Eu 5d": 2, "the rest": 4}, "shares_of_the_highest_filled_state_percent": {"Eu 4f": 86, "Nb 4d": 8, "F 2p": 4, "the rest": 2}, "shares_of_the_lowest_empty_state_percent": {"Nb 4d": 76, "F 2p": 12, "Eu 5d": 10, "the rest": 2}, "other_spins_edge_below_the_valence_band_top_eV": 6.11, "other_spins_edge_above_the_conduction_band_bottom_eV": 0.81, "top_and_bottom_have_opposite_spins": false}, "ground_state": {"method": "r²SCAN", "program": "our DFT code", "energy_above_hull_meV_per_atom": 75, "magnetic_order": "ferromagnetic"}, "notes_on_the_results": {"notes": ["The remaining notes are on the crystal's structure and ground state.", "The crystal's relaxation began in space group Fm-3m with 8 atoms in the primitive cell, and didn't keep that symmetry."]}, "run_times": {"this_property": ["Our DFT code, r²SCAN single point with density of states (8 atoms, 7×7×7 k-mesh, 11×11×11 k-mesh for the density of states, spin-polarised): 30 s on 16 vCPUs (Intel Xeon)."]}}